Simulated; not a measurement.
{"formula": "W3MoSe4S4", "space_group": "P-6m2", "property": "orbital make-up of the electronic states", "method": {"name": "r²SCAN+rVV10, with Löwdin's projections of the states", "program": "our DFT code", "known_error": "In our tests on 61 crystals, our DFT code and VASP agreed within 0.05 eV on a centre and 1 point on a share nine times in ten, but another choice of orbitals often changes a share by 10 to 60% of itself, and typically moves a centre by 0.1 eV, or by 0.3 for an early metal's d and 0.7 for a metal's p."}, "notes": ["Our DFT code projects the states on free atoms' orbitals, made orthogonal by Löwdin's method, and our own script averages over energy, so counts and shares are approximate.", "A shell's centre is the mean energy of the middle 80% of its filled states, over all its element's atoms, and its marks are the means around their 10% and 90% points. Its count includes its share of the bonds, so a formally empty shell has one too.", "Energies are from the valence-band top, and states are counted down to −17 eV. A shell may have gaps between its marks, so its centre is a mean and needn't be a level. Weight in a distant band can pull a mark far out, and the centre too.", "The shares of the highest filled and the lowest empty state are means over any states that are degenerate with them. Those within 0.3 eV can differ, since a flatter band nearby can outweigh that state.", "The rest of the states lies in shells that aren't named, such as most elements' outer s, or in no orbital, as between the atoms. Most metals' empty p shells aren't projected on, so their neighbours' counts and shares take in part of that weight.", "These states are calculated without spin–orbit coupling, which would split Se 4p and W 5d.", "The remaining notes are on the crystal's structure and ground state.", "With spin–orbit coupling a gap in r²SCAN+rVV10 is usually too narrow, so it needn't be nearer the real one than the gap without."], "caution": "The crystal's structure or ground state is in some doubt; see the notes after the results.", "values": {"filled_shells": {"W 5d": {"electrons_per_atom": 5.0, "centre_eV": -3.39, "lower_mark_eV": null, "upper_mark_eV": -0.9}, "Mo 4d": {"electrons_per_atom": 5.1, "centre_eV": -3.88, "lower_mark_eV": null, "upper_mark_eV": -1.5}, "Se 4p": {"electrons_per_atom": 4.2, "centre_eV": -3.61, "lower_mark_eV": -6.1, "upper_mark_eV": -1.3}, "S 3p": {"electrons_per_atom": 4.3, "centre_eV": -4.25, "lower_mark_eV": -6.6, "upper_mark_eV": -2.1}}, "shares_within_0.3_eV_of_the_valence_band_top_percent": {"W 5d": 66, "Se 4p": 18, "S 3p": 7, "Mo 4d": 4, "the rest": 5}, "shares_within_0.3_eV_of_the_conduction_band_bottom_percent": {"Mo 4d": 81, "S 3p": 13, "the rest": 6}, "shares_of_the_highest_filled_state_percent": {"W 5d": 55, "S 3p": 16, "Se 4p": 14, "Mo 4d": 8, "the rest": 7}, "shares_of_the_lowest_empty_state_percent": {"Mo 4d": 81, "S 3p": 11, "the rest": 7}}, "structure": {"cell": {"a": 3.234, "c": 25.606}, "sites": [["W", "1a", 0, 0, 0], ["W", "2h", "1/3", "2/3", 0.2504], ["Mo", "1b", 0, 0, 0.5], ["Se", "2g", 0, 0, 0.1844], ["Se", "2g", 0, 0, 0.3164], ["S", "2h", "1/3", "2/3", 0.0602], ["S", "2h", "1/3", "2/3", 0.44]], "relaxed_in": "r²SCAN+rVV10", "starting_structure": "a calculated one from the Alexandria database"}, "ground_state": {"method": "r²SCAN+rVV10", "program": "our DFT code", "energy_above_hull_meV_per_atom": 29, "magnetic_order": "none"}, "notes_on_the_results": {"notes": ["Part of W 5d lies far down, among the s bands, which pull its lower mark down to −8.7 eV, so that isn't given as a value.", "Part of Mo 4d lies far down, among the s bands, which pull its lower mark down to −9.0 eV, so that isn't given as a value.", "The remaining notes are on the crystal's structure and ground state.", "The crystal's relaxation moved far from the starting structure.", "The crystal's relaxation began in space group P3m1 with 12 atoms in the primitive cell, and ended within 0.03 Å of the higher symmetry of space group P-6m2.", "Another structure of this formula, one from the Materials Project in space group P3m1, lies 15 meV per atom below the crystal.", "At its size, the gap in r²SCAN+rVV10 is typically 20 to 40% too narrow, by our tests, and can be under half the real one."]}, "run_times": {"this_property": ["Our DFT code, r²SCAN+rVV10 single point with density of states (12 atoms, 300 k-points, 1,200-point k-mesh for the density of states): 39 s on 16 vCPUs (Intel Xeon)."]}}